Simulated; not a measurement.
{"formula": "Fr2CrVS4", "space_group": "Fddd", "property": "relaxed structure and formation energy", "method": {"name": "r²SCAN+rVV10", "program": "dft", "known_error": "On compounds with a large volume per atom in our tests, it missed measured formation enthalpies by 0.06 eV per atom and volumes by 1.7% on average."}, "notes": ["DFT took every step of the relaxation. No distortion of lower symmetry was looked for, except any that an order of spins or orbitals brings, so the crystal may be unstable against one.", "The values with spin–orbit coupling rest on a further run, with no atom moved and the spins started along c. All the others leave it out.", "The hull is built from a list of measured and predicted phases of these elements, in the same method. Most of those were relaxed by a learned potential and then loosely by DFT, which in a few left the potential's cell as it was.", "Our list of phases has no other structure of this formula, so none was compared.", "Nearly all the compounds of Fr from which the hull is built are copies of like elements' compounds, so a missing competing phase is likelier than usual.", "Francium has no stable isotope, so this crystal is radioactive.", "Its gap is called direct or indirect in the zone of the magnetic cell, which is twice as large as the crystal's primitive cell and folds its bands.", "Without a U, the gap in r²SCAN+rVV10 of a compound with moments on an open d shell can be several times too narrow.", "r²SCAN+rVV10 can choose the wrong magnetic order, or give one to a crystal that really has none."], "structure": {"origin_choice": 2, "cell": {"a": 5.73, "b": 13.954, "c": 24.658}, "sites": [["Fr", "16g", 0.125, 0.125, 0.2995], ["Cr", "8a", 0.125, 0.125, 0.125], ["V", "8b", 0.125, 0.125, 0.625], ["S", "32h", 0.1166, 0.2833, 0.8266]], "relaxed_in": "r²SCAN+rVV10", "before_relaxation": {"source": "a guess, made by putting other elements into a known structure and scaling its cell", "space_group": "Fddd", "origin_choice": 2, "cell": {"a": 5.529, "b": 14.363, "c": 25.211}, "sites": [["Fr", "16g", 0.125, 0.125, 0.2999], ["Cr", "8a", 0.125, 0.125, 0.125], ["V", "8b", 0.125, 0.125, 0.625], ["S", "32h", 0.1082, 0.2848, 0.8253]]}}, "values": {"formation_energy_eV_per_atom": -1.221, "energy_above_hull_meV_per_atom": 67, "band_gap_eV": 0.57, "gap_is_direct": true, "least_direct_gap_eV": 0.57, "density_g_per_cm3": 4.56, "volume_Å3_per_atom": 30.81, "magnetic_order": "antiferromagnetic", "kind_of_order_is_decided_in_this_method": true, "net_moment_μB_per_formula_unit": 0.0, "formation_energy_with_spin_orbit_eV_per_atom": -1.222, "band_gap_with_spin_orbit_eV": 0.56, "dimensions_of_bonding": 3, "is_polar": false, "nearest_neighbours_Å": {"V–S": 2.23, "Cr–S": 2.29, "Fr–S": 3.64}, "neighbours": {"Fr": "8 S at 3.64 to 3.77 Å", "Cr": "4 S at 2.29 Å and 2 V at 2.87 Å [CrS₄ tetrahedron, angles 100 to 117°]", "V": "4 S at 2.23 Å and 2 Cr at 2.87 Å [VS₄ tetrahedron, angles 103 to 115°]", "S": "1 V at 2.23 Å, 1 Cr at 2.29 Å (V–S–Cr 79°) and 4 Fr at 3.64 to 3.77 Å"}, "lowest_mixture_of_other_formulas": [{"formula": "Fr3VS4", "space_group": "Pnma", "share_of_atoms": 0.556, "formation_energy_eV_per_atom": -1.396, "structure_is_by_analogy": true}, {"formula": "FrCr3S5", "space_group": "C2/m", "share_of_atoms": 0.188, "formation_energy_eV_per_atom": -1.174, "structure_is_by_analogy": true}, {"formula": "FrCr3S3", "space_group": "P6_3/m", "share_of_atoms": 0.146, "formation_energy_eV_per_atom": -0.985, "structure_is_by_analogy": true}, {"formula": "VS", "space_group": "P6_3/mmc", "share_of_atoms": 0.111, "formation_energy_eV_per_atom": -1.338, "structure_is_from": "the Materials Project"}], "energy_above_that_mixture_meV_per_atom": 67}, "notes_on_the_results": {"notes": ["Through its 4 S, Cr shares edges with 2 V. Through its 4 S, V shares edges with 2 Cr. That count leaves out Fr.", "The formation energy is relative to bcc Fr (a calculated form, as the solid has never been made), antiferromagnetic bcc Cr, bcc V and orthorhombic S₈.", "In its magnetic order, a distortion shifts atoms by up to 0.04 Å, which is averaged out in the structure that is given. Before that averaging, Cr has 4 S (2 at 2.27 and 2 at 2.31 Å); V has 4 S (2 at 2.21 and 2 at 2.25 Å)."]}, "run_times": {"relaxation_and_ground_state": ["r²SCAN+rVV10 single point, 5 runs (16 atoms, spin-polarised): from 71 s (30 k-points, light settings) to 2.5 min (20 k-points) on 4 vCPUs (Intel Xeon), summing to 9.1 min.", "r²SCAN+rVV10 single point, 15 runs (spin-polarised): from 14 s (16 atoms, 40 k-points, light settings) to 2.5 min (64 atoms, 10 k-points, light settings) on 16 vCPUs, summing to 22 min.", "r²SCAN+rVV10 relaxation, 2 runs (spin-polarised): 2.5 min (16 atoms, 40 k-points, 5 steps) and 15 min (32 atoms, 24 k-points, 8 steps) on 16 vCPUs (Intel Xeon).", "r²SCAN+rVV10 single point with band energies, 3 runs (32 atoms, spin-polarised): from 4.1 min (18 k-points, bands at 13 k-points) to 11 min (48 k-points, bands at 68 k-points) on 16 vCPUs (Intel Xeon), summing to 22 min.", "r²SCAN+rVV10+SOC single point with band energies (32 atoms, 18 k-points, bands at 13 k-points): 54 min on 16 vCPUs (Intel Xeon).", "Together these used 31 vCPU-hours."]}}